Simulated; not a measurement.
{"formula": "BiCu2AlSe4", "space_group": "I-42m", "property": "large polarons", "method": {"name": "r²SCAN+rVV10, by Fröhlich's model and Feynman's solution of it, from the band masses, the Born charges and the vibrations at Γ, with the response to a field in r²SCAN", "program": "dft", "known_error": "In our tests on six simple semiconductors and halides, the electrons' coupling lay within 20% of the value that follows from measurements in five (listed by Devreese, arXiv:cond-mat/0004497) and was half of it in CuCl (whose measured phonon we took from memory), and holes, edges of d or f bands and compounds of Pb, Bi or Po weren't tested."}, "notes": ["Spin–orbit coupling is left out. Where an edge is made of the levels of Bi or Se, other than s levels, it can change that carrier's mass severalfold, and the other values change with the mass.", "Masses are in electron masses, at the polar phonons' energy from each band edge, and α is the Fröhlich coupling. The model leaves out short-range forces, which can trap a carrier whatever its α.", "Here k is in the reciprocal vectors of the cell that is given.", "The remaining notes are on the crystal's structure and ground state.", "The ground state's two gaps alone don't show whether spin–orbit coupling has inverted the bands.", "r²SCAN+rVV10 puts Cu's and Ag's filled d levels too high, so such a compound's gap is typically 0.6 to 1.1 eV too narrow, and can close.", "With spin–orbit coupling a gap in r²SCAN+rVV10 is usually too narrow, unless the bands are inverted, so it needn't be nearer the real one than the gap without."], "caution": "Some of these results are doubtful; see the notes after them.", "values": {"electron_frohlich_coupling": null, "electron_polaron_binding_meV": null, "electron_polaron_mass_m_e": null, "hole_frohlich_coupling": null, "hole_polaron_binding_meV": null, "hole_polaron_mass_m_e": null, "mean_longitudinal_polar_phonon_meV": null}, "structure": {"cell": {"a": 5.896, "c": 11.106}, "sites": [["Bi", "2a", 0, 0, 0], ["Cu", "4d", 0, 0.5, 0.25], ["Al", "2b", 0, 0, 0.5], ["Se", "8i", 0.2176, 0.2176, 0.359]], "relaxed_in": "r²SCAN+rVV10", "starting_structure": "a calculated one from the Alexandria database"}, "ground_state": {"method": "r²SCAN+rVV10", "program": "dft", "energy_above_hull_meV_per_atom": 87, "magnetic_order": "none"}, "notes_on_the_results": {"notes": ["A polar vibration is so soft that the coupling depends on small errors in the forces. The lowest polar one lies at 32 cm⁻¹, and its kinetic energy is 41% Se, 30% Bi and 29% Cu. Adding (2.5 meV)² to the square of each vibration's energy changes the coupling by more than our limit of 8%.", "ε∞ is 9.73 and ε₀ is 13.7, and 1/ε∞ − 1/ε₀, as a mean over directions, is 0.0289. The longitudinal polar modes that screen most lie between 4 and 43 meV. One mean stands for them only roughly. Of all this, only ε∞ counts as a value.", "Electrons, at the zone-boundary point k = (0, 0, 1): the conductivity mass is 0.66, and α uses ⟨√m⟩² = 0.71. Summed over the polar modes, α is 0.67, and with a mean phonon of 19 meV the length √(ħ/2mω) is 16.6 Å. The polaron is bound by 13.2 meV, and its mass is 0.76. With the band's anisotropy, the coupling is taken to add to the polaron's mass as α = 0.75 would in a round band. By direction and band, the masses run from about 0.51 to 1.6 or more, so one mass stands for them only roughly. None of these numbers for the electrons counts as a value, since they rest on that soft vibration.", "Holes, at the zone-boundary point k = (0.5, 0, 0.5): the conductivity mass is 0.55, and α uses ⟨√m⟩² = 0.62. Summed over the polar modes, α is 0.62, and with a mean phonon of 20 meV the length √(ħ/2mω) is 17.8 Å. The polaron is bound by 12.2 meV, and its mass is 0.63. With the band's anisotropy, the coupling is taken to add to the polaron's mass as α = 0.73 would in a round band. By direction and band, the masses run from about 0.40 to 1.9 or more, so one mass stands for them only roughly. None of these numbers for the holes counts as a value, since they rest on that soft vibration.", "With so narrow a calculated gap, ε∞ and a light band's mass can be far off, and the polarons' values with them."]}, "run_times": {"this_property": ["r²SCAN+rVV10 finite-difference Γ-point phonons with their ground state (8 atoms, 200 k-points): 48 s on 16 vCPUs (AMD EPYC).", "r²SCAN DFPT permittivity and Born charges with their ground state (8 atoms, 200 k-points, further k-points of its own for the field's response): 19 s on 16 vCPUs (AMD EPYC).", "r²SCAN+rVV10 single point with band energies (8 atoms, 147 k-points, bands at 49 k-points): 12 s on 4 vCPUs (AMD EPYC).", "r²SCAN+rVV10 single point with band energies (8 atoms, 147 k-points, bands at 105 k-points): 16 s on 16 vCPUs (Intel Xeon).", "Together these used 23 vCPU-minutes."]}}